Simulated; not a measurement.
{"formula": "BaF2", "space_group": "Fm-3m", "property": "point defect", "of": {"defect": "Mn on Ba's site"}, "method": {"name": "DD-RSH-CAM supercell at one k-point, with the atoms held where r²SCAN left them after a search in PBEsol, and corrected for its size", "program": "VASP 6.6.1, with our DFT code for the band gap and the permittivities, and pydefect 0.10.1 for the correction", "known_error": "Only four levels of V to Ni in semiconductors were checked, which were 0.5 eV from measured ones on average and up to 1.2."}, "notes": ["Only the nearest neighbours are listed, so longer bonds may be left out.", "The remaining notes are on the crystal's structure and ground state.", "The gap of a halide in r²SCAN is typically 25 to 35% too narrow, by our tests."], "caution": "Some of these results are doubtful; see the notes after them.", "values": {"host_band_gap_eV": 12.46, "stable_charges": [3, 2, 1, 0, -2, -3], "further_charges_may_be_stable": true, "transition_levels": [{"charges": "+3/+2", "above_valence_band_eV": 1.79, "below_conduction_band_eV": 10.67}, {"charges": "+2/+1", "above_valence_band_eV": 3.66, "below_conduction_band_eV": 8.8}, {"charges": "+1/0", "above_valence_band_eV": 5.46, "below_conduction_band_eV": 7.0}, {"charges": "0/-2", "above_valence_band_eV": 10.67, "below_conduction_band_eV": 1.8}, {"charges": "-2/-3", "above_valence_band_eV": 11.72, "below_conduction_band_eV": 0.74}]}, "structure": {"cell": {"a": 6.194}, "sites": [["Ba", "4a", 0, 0, 0], ["F", "8c", 0.25, 0.25, 0.25]], "relaxed_in": "r²SCAN", "starting_structure": "a measured one from the Crystallography Open Database"}, "ground_state": {"method": "r²SCAN", "program": "our DFT code", "energy_above_hull_meV_per_atom": 0, "magnetic_order": "none"}, "notes_on_the_results": {"notes": ["Charges from +3 to −3 were calculated, in a supercell of 48 atoms whose images lie 10.7 Å apart. There, at one mean-value k-point, away from Γ, VASP relaxed 44 defect structures with PBEsol, and then, with r²SCAN, the best at each charge that the defect held. A relaxation stops, often at its first step in the second functional, once it is predicted to gain under 4 meV more in the first or 8 meV in the second, and that gain is counted. One that runs out of steps may have up to 50 meV left. The size correction (after Kumagai and Oba) uses a static permittivity of 7.7.", "VASP then ran DD-RSH-CAM on seven of the defect's structures and on the perfect cell, with the atoms held. Those are the states that were stable in r²SCAN or might become so, with any other spin that lay lowest in PBEsol but that neither of the two could hold, and the hybrid hasn't tested any other charge. The valence-band top is the perfect cell's highest level, moved by r²SCAN's step from its k-point to the true top, and the gap of 12.5 eV is DD-RSH-CAM's by our DFT code. DD-RSH-CAM's share of exact exchange falls from 100% at short range to 44% at long range, which is the inverse of the crystal's electronic permittivity, and is half way between at 0.3 Å.", "As the Fermi level rises through the gap, the defect's charge goes from +3 to +2, then +1, then 0, then −2, then −3. (+3/+2) lies 1.79 eV above the valence-band top and 10.67 eV below the conduction-band bottom. (+2/+1) lies 3.66 eV above the valence-band top and 8.80 eV below the conduction-band bottom. (+1/0) lies 5.46 eV above the valence-band top and 7.00 eV below the conduction-band bottom. (0/−2) lies 10.67 eV above the valence-band top and 1.80 eV below the conduction-band bottom. It takes more than one electron at once, but there the charge −1 lies 0.07 eV higher, so near that a negative U isn't shown. (−2/−3) lies 11.72 eV above the valence-band top and 0.74 eV below the conduction-band bottom.", "Counting from the valence-band top, the study from r²SCAN's energies, in HSE06's gap of 8.8 eV, has (+3/+2) at 0.18 eV; (+2/+1) at 2.87 eV; (+1/0) at 3.67 eV; (0/−1) at 7.60 eV; (−1/−2) at 7.92 eV; (−2/−3) at 8.72 eV. That puts (+3/+2) 8.59 eV, (+2/+1) 5.90 eV, (+1/0) 5.09 eV, (0/−1) 1.16 eV, (−1/−2) 0.84 eV and (−2/−3) 0.04 eV below HSE06's conduction-band bottom.", "At a charge of +3, with two unpaired electrons and 75% of the atoms' spin on one Mn, it has 6 F at 1.79 to 1.85 Å, where Ba had 8 F at 2.68 Å (of which 2 F are now 3.34 Å away), and lies 0.5 Å off the site, and 4 F atoms have moved 0.9 to 1.2 Å off their sites. At a charge of +2, with three unpaired electrons and 95% of the atoms' spin on one Mn, it has 6 F at 1.80 to 1.86 Å, where Ba had 8 F at 2.68 Å (of which 2 F are now 3.56 Å away), and lies 0.6 Å off the site, and 2 F atoms have moved 1.2 to 1.3 Å towards the defect's site. At a charge of +1, with four unpaired electrons and 97% of the atoms' spin on one Mn, it has 5 F at 1.79 to 1.98 Å, where Ba had 8 F at 2.68 Å (of which 3 F are now 3.21 to 3.28 Å away), and lies 0.5 Å off the site, and one F atom has moved 1.4 Å towards the defect's site. At a charge of 0, with five unpaired electrons and 98% of the atoms' spin on one Mn, it has 5 F at 2.13 to 2.33 Å, where Ba had 8 F at 2.68 Å (of which 3 F are now 2.98 Å away), and one F atom has moved 0.7 Å towards the defect's site. At a charge of −2, with five unpaired electrons and 97% of the atoms' spin on one Mn, it has 3 F at 2.14 to 2.30 Å, where Ba had 8 F at 2.68 Å (of which 5 F are now 3.50 to 4.07 Å away), and lies 1.0 Å off the site, and one F atom has moved 2.0 Å away from the defect's site.", "At a charge of +3, DD-RSH-CAM leaves a force of 1.8 eV/Å, net of any in the perfect cell, on an atom, so that state might gain up to some tenths of an eV by relaxing.", "At a charge of +3 at least one starting structure didn't settle, or rearranged the whole cell, and is left out. Where Mn has a partly filled d or f shell, its levels are less sure, since its structures and spins come from semilocal functionals, and a hybrid too can misplace such a shell.", "In the study in r²SCAN, the last hole at a charge of +3 is bound hardly more deeply, if at all, than one that traps itself in the perfect crystal, which gains 1.61 eV with its self-interaction avoided. So it may belong or pass to the host, and that charge may not be stable. In our tests on seven alkali halides, DD-RSH-CAM's gap was within 0.45 eV of the measured one in five, and 0.8 and 1.3 eV too wide in the two fluorides. So this gap may be too wide, and levels may lie nearer one edge or both than is given."]}, "run_times": {"this_property": ["Our DFT code, r²SCAN DFPT permittivity and Born charges with their ground state (3 atoms, 6×6×6 k-mesh, further k-points of its own for the field's response): 5 s on 4 vCPUs (AMD EPYC).", "Our DFT code, RPA@r²SCAN dielectric matrix at one q-point with its ground state (3 atoms, 2×2×2 k-mesh, 533 empty bands, 150 eV screening cutoff): 3 s on 4 vCPUs (AMD EPYC).", "Our DFT code, DD-RSH-CAM single point (3 atoms, 5×5×5 k-mesh): 5 s on 16 vCPUs (AMD EPYC).", "Our DFT code, DD-RSH-CAM's screened stand-in single point with band energies (3 atoms, 5×5×5 k-mesh, bands at 2 k-points): 11 s on 16 vCPUs (AMD EPYC).", "Our DFT code, r²SCAN single point (3 atoms, 6×6×6 k-mesh): 4 s on 4 vCPUs (AMD EPYC).", "Our DFT code, HSE06 single point with band energies (3 atoms, 5×5×5 k-mesh, bands at 2 k-points): 8 s on 16 vCPUs (AMD EPYC).", "Our DFT code, r²SCAN single point with band energies (3 atoms, 7×7×7 k-mesh, bands at 4 k-points): 4 s on 4 vCPUs (AMD EPYC).", "Our DFT code, r²SCAN DFPT Γ-point phonons, permittivity and Born charges with their ground state (3 atoms, 6×6×6 k-mesh, further k-points of its own for the field's response): 9 s on 4 vCPUs (AMD EPYC).", "pydefect, finite-size charge corrections, 49 runs: 2 to 3 s each on 4 vCPUs, summing to 1.8 min.", "Its runs, timed or not, include those on the perfect crystal, and the semilocal search for the defect's structures."]}}